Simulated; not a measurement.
{"formula": "Y2S6O21", "space_group": "P-1", "property": "electric field gradients and quadrupole couplings", "method": {"name": "r²SCAN", "program": "dft", "known_error": "In our tests on 74 crystals, 83 quadrupole couplings of various elements lay typically 10% from the measured ones, and within 25% four times in five, though small ones can be far off."}, "notes": ["The gradients are for atoms at rest. Vzz is the tensor's principal value of largest size. A coupling is the size of eQVzz/h, for the isotope's tabulated quadrupole moment Q (Stone, IAEA, INDC(NDS)-0833, 2021). A site's number counts its element's sites in the structure's order.", "The remaining notes are on the crystal's structure and ground state.", "The gap in r²SCAN is typically 20 to 30% too narrow, by our tests."], "caution": "Some of these results are doubtful; see the notes after them.", "structure": {"cell": {"a": 6.557, "b": 10.045, "c": 11.515, "alpha": 90.4, "beta": 95.43, "gamma": 93.85}, "sites": [["Y", "2i", 0.0805, 0.0918, 0.2598], ["Y", "2i", 0.3284, 0.413, 0.7191], ["S", "2i", 0.0706, 0.8093, 0.4489], ["S", "2i", 0.1485, 0.4413, 0.2368], ["S", "2i", 0.1817, 0.1634, 0.9309], ["S", "2i", 0.1921, 0.6647, 0.9096], ["S", "2i", 0.4353, 0.07, 0.7695], ["S", "2i", 0.4529, 0.7003, 0.5371], ["O", "2i", -0.0094, 0.9186, 0.1263], ["O", "2i", 0.0045, 0.5073, 0.6948], ["O", "2i", 0.0399, 0.422, 0.1073], ["O", "2i", 0.0246, 0.8135, 0.569], ["O", "2i", 0.09, 0.2549, 0.6305], ["O", "2i", 0.1488, 0.9364, 0.4058], ["O", "2i", 0.1683, 0.7778, 0.8316], ["O", "2i", 0.1928, 0.1653, 0.0556], ["O", "2i", 0.2101, 0.3104, 0.2735], ["O", "2i", 0.2106, 0.2938, 0.8789], ["O", "2i", 0.2169, 0.6957, 0.0305], ["O", "2i", 0.2512, 0.0065, 0.7081], ["O", "2i", 0.2477, 0.709, 0.4423], ["O", "2i", 0.3233, 0.534, 0.2261], ["O", "2i", 0.3306, 0.5711, 0.8693], ["O", "2i", 0.3853, 0.0852, 0.9053], ["O", "2i", 0.3759, 0.6227, 0.6312], ["O", "2i", 0.3931, 0.0126, 0.2189], ["O", "2i", 0.4237, 0.3757, 0.5342], ["O", "2i", 0.4687, 0.1666, 0.4331], ["O", "2i", 0.4864, 0.2043, 0.7316]], "relaxed_in": "r²SCAN", "starting_structure": "a guess, made by putting other elements into another crystal's structure, and relaxing or resizing it with learned potentials"}, "values": {"sites": {"Y1": {"Vzz_1e21_V_per_m2": -5.99, "asymmetry": 0.4}, "Y2": {"Vzz_1e21_V_per_m2": 4.8, "asymmetry": 0.76}, "S1": {"Vzz_1e21_V_per_m2": 5.9, "asymmetry": 0.07, "isotope": "33S", "quadrupole_coupling_size_MHz": 9.9, "highest_NQR_line_MHz": 4.95}, "S2": {"Vzz_1e21_V_per_m2": 5.87, "asymmetry": 0.13, "isotope": "33S", "quadrupole_coupling_size_MHz": 9.84, "highest_NQR_line_MHz": 4.94}, "S3": {"Vzz_1e21_V_per_m2": 7.35, "asymmetry": 0.3, "isotope": "33S", "quadrupole_coupling_size_MHz": 12.3, "highest_NQR_line_MHz": 6.26}, "S4": {"Vzz_1e21_V_per_m2": 8.78, "asymmetry": 0.48, "isotope": "33S", "quadrupole_coupling_size_MHz": 14.7, "highest_NQR_line_MHz": 7.64}, "S5": {"Vzz_1e21_V_per_m2": 7.06, "asymmetry": 0.01, "isotope": "33S", "quadrupole_coupling_size_MHz": 11.8, "highest_NQR_line_MHz": 5.92}, "S6": {"Vzz_1e21_V_per_m2": 8.37, "asymmetry": 0.41, "isotope": "33S", "quadrupole_coupling_size_MHz": 14.0, "highest_NQR_line_MHz": 7.22}, "O1": {"Vzz_1e21_V_per_m2": 13.7, "asymmetry": 0.17, "Vzz_axis": "towards a neighbouring S", "isotope": "17O", "quadrupole_coupling_size_MHz": 8.5, "highest_NQR_line_MHz": 2.54}, "O2": {"Vzz_1e21_V_per_m2": 13.5, "asymmetry": 0.18, "Vzz_axis": "towards a neighbouring S", "isotope": "17O", "quadrupole_coupling_size_MHz": 8.34, "highest_NQR_line_MHz": 2.49}, "O3": {"Vzz_1e21_V_per_m2": 16.6, "asymmetry": 0.9, "Vzz_axis": "at 29° to its shortest bond (to S)", "isotope": "17O", "quadrupole_coupling_size_MHz": 10.2, "highest_NQR_line_MHz": 2.75}, "O4": {"Vzz_1e21_V_per_m2": 13.8, "asymmetry": 0.17, "Vzz_axis": "towards a neighbouring S", "isotope": "17O", "quadrupole_coupling_size_MHz": 8.53, "highest_NQR_line_MHz": 2.54}, "O5": {"Vzz_1e21_V_per_m2": 13.8, "asymmetry": 0.11, "Vzz_axis": "towards a neighbouring S", "isotope": "17O", "quadrupole_coupling_size_MHz": 8.54, "highest_NQR_line_MHz": 2.55}, "O6": {"Vzz_1e21_V_per_m2": 13.7, "asymmetry": 0.12, "Vzz_axis": "towards a neighbouring S", "isotope": "17O", "quadrupole_coupling_size_MHz": 8.46, "highest_NQR_line_MHz": 2.53}, "O7": {"Vzz_1e21_V_per_m2": 13.7, "asymmetry": 0.25, "Vzz_axis": "towards a neighbouring S", "isotope": "17O", "quadrupole_coupling_size_MHz": 8.49, "highest_NQR_line_MHz": 2.52}, "O8": {"Vzz_1e21_V_per_m2": 13.4, "asymmetry": 0.23, "Vzz_axis": "along c (towards a neighbouring S)", "isotope": "17O", "quadrupole_coupling_size_MHz": 8.28, "highest_NQR_line_MHz": 2.46}, "O9": {"Vzz_1e21_V_per_m2": 13.7, "asymmetry": 0.18, "Vzz_axis": "towards a neighbouring S", "isotope": "17O", "quadrupole_coupling_size_MHz": 8.48, "highest_NQR_line_MHz": 2.53}, "O10": {"Vzz_1e21_V_per_m2": 13.8, "asymmetry": 0.16, "Vzz_axis": "towards a neighbouring S", "isotope": "17O", "quadrupole_coupling_size_MHz": 8.56, "highest_NQR_line_MHz": 2.55}, "O11": {"Vzz_1e21_V_per_m2": 11.8, "asymmetry": 0.38, "Vzz_axis": "towards a neighbouring S", "isotope": "17O", "quadrupole_coupling_size_MHz": 7.33, "highest_NQR_line_MHz": 2.14}, "O12": {"Vzz_1e21_V_per_m2": 13.6, "asymmetry": 0.24, "Vzz_axis": "towards a neighbouring S", "isotope": "17O", "quadrupole_coupling_size_MHz": 8.43, "highest_NQR_line_MHz": 2.5}, "O13": {"Vzz_1e21_V_per_m2": 17.6, "asymmetry": 0.72, "Vzz_axis": "at 25° to its shortest bond (to S)", "isotope": "17O", "quadrupole_coupling_size_MHz": 10.9, "highest_NQR_line_MHz": 3.02}, "O14": {"Vzz_1e21_V_per_m2": 13.6, "asymmetry": 0.27, "Vzz_axis": "towards a neighbouring S", "isotope": "17O", "quadrupole_coupling_size_MHz": 8.43, "highest_NQR_line_MHz": 2.49}, "O15": {"Vzz_1e21_V_per_m2": 13.6, "asymmetry": 0.27, "Vzz_axis": "towards a neighbouring S", "isotope": "17O", "quadrupole_coupling_size_MHz": 8.44, "highest_NQR_line_MHz": 2.5}, "O16": {"Vzz_1e21_V_per_m2": 16.4, "asymmetry": 0.92, "Vzz_axis": "at 31° to its shortest bond (to S)", "isotope": "17O", "quadrupole_coupling_size_MHz": 10.2, "highest_NQR_line_MHz": 2.73}, "O17": {"Vzz_1e21_V_per_m2": 13.9, "asymmetry": 0.17, "Vzz_axis": "towards a neighbouring S", "isotope": "17O", "quadrupole_coupling_size_MHz": 8.57, "highest_NQR_line_MHz": 2.56}, "O18": {"Vzz_1e21_V_per_m2": 13.8, "asymmetry": 0.2, "Vzz_axis": "towards a neighbouring S", "isotope": "17O", "quadrupole_coupling_size_MHz": 8.52, "highest_NQR_line_MHz": 2.54}, "O19": {"Vzz_1e21_V_per_m2": 13.8, "asymmetry": 0.32, "Vzz_axis": "towards a neighbouring S", "isotope": "17O", "quadrupole_coupling_size_MHz": 8.55, "highest_NQR_line_MHz": 2.51}, "O20": {"Vzz_1e21_V_per_m2": 12.4, "asymmetry": 0.3, "Vzz_axis": "towards a neighbouring S", "isotope": "17O", "quadrupole_coupling_size_MHz": 7.69, "highest_NQR_line_MHz": 2.27}, "O21": {"Vzz_1e21_V_per_m2": 13.5, "asymmetry": 0.2, "Vzz_axis": "towards a neighbouring S", "isotope": "17O", "quadrupole_coupling_size_MHz": 8.33, "highest_NQR_line_MHz": 2.48}}}, "ground_state": {"method": "r²SCAN", "program": "dft", "energy_above_hull_meV_per_atom": 0, "magnetic_order": "none"}, "notes_on_the_results": {"notes": ["By Löwdin's projections, O13's p orbital along the axis of Vzz holds 1.36 electrons, and the two across it 1.78 each on average; O16's p orbital along the axis of Vzz holds 1.36 electrons, and the two across it 1.77 each on average; O3's p orbital along the axis of Vzz holds 1.36 electrons, and the two across it 1.77 each on average. These counts move charge from anions to cations, so they compare only between sites with like neighbours, and to about 0.03 electron. In our tests such counts followed large changes of a gradient, but not always those of about 10%.", "Where the asymmetry is near 1, Vzz's sign and axis say little."]}, "run_times": {"this_property": ["r²SCAN single point with electric field gradients (58 atoms, 60 k-points): 46 s on 16 vCPUs (Intel Xeon).", "r²SCAN single point (58 atoms, 60 k-points): 66 s on 16 vCPUs (Intel Xeon).", "Together these used 30 vCPU-minutes."]}}